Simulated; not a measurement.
{"film": "amorphous GeSe₂", "gas": "H₂", "bond": "Se–Se", "reaction": "Se–Se + H₂ → Se–H + H–Se", "method": "Plane-wave PAW DFT in VASP 6.6.1, at Γ, in fixed periodic cells with one molecule and no spin. The learned potential PET-MAD, with D3(BJ), proposed paths from each bond's roomiest sides, chose the bonds that DFT repeats, and chose the optimiser's steps. r²SCAN+rVV10 converged every minimum and saddle on its own forces at 400 eV, and relaxed down both sides of each saddle. Vibrations, and the energies that an outcome or a doubt quotes, are also at those settings. The other energies are single points at those structures, at 600 eV and with harder PAW datasets for most non-metals, in r²SCAN+rVV10, r²SCAN, rev-vdW-DF2 and PBE0-D3(BJ), of which the last three may prefer other structures. The top and the products were also tried as a triplet and with opposed spins, in r²SCAN+rVV10.", "cells": "The film is modelled by 6 periodic cells, with no surface, which were chosen from 10 for a low energy and a wide gap. First a learned NEP potential quenched them from the melt at a median of about 0.5 K/ps under 0.3 GPa, and the learned PET-MAD-S 1.6 annealed those. r²SCAN, in an earlier build of our DFT code, then aged each by keeping whichever of over 100 local disturbances lowered it, and r²SCAN+rVV10 relaxed it to zero stress. This record uses 5 of them, with their atoms relaxed again in VASP.", "atoms_in_a_cell": {"Ge": 34, "Se": 68}, "check_against_measurements": "These reactions missed our check against the literature, which is thin, and covers only H₂O and H₂ at Si–O, Ge–O, Si–Si and Si–N. With zero-point energies, r²SCAN+rVV10's lowest energies of reaction were 0.5 to 1.6 eV under four measured enthalpies, in silica, a sodium silicate and amorphous silicon, with one sign right. That mean error of 1.1 eV, or 530% of their size, misses both our first mark of 35% and the looser 0.3 eV that replaced it. Looking afterwards, we found each measured value between our lowest and typical ones, so these quickly made cells' most strained bonds are probably weaker than those that such measurements see. Only two of three measured orders were right, as H₂ came out harder to free from silicon than from its nitride. Two barriers met their mark of 25% on average, which says little: H₂'s release from silicon was 36% too high, and SiO₂'s typical barrier for H₂O matched a value that a model only extrapolates from the growth of cracks.", "known_errors": "In 14 such reactions of small molecules, all four functionals put the top too low against CCSD(T), by 0.16 to 0.23 eV on average (12 to 18%). So their agreement doesn't bound the error, and a rate may be 10³ to 10⁴ times too high at 25 °C, though tunnelling would raise the true one. Their energies of reaction were 0.03 to 0.05 eV off (4 to 8%). At 26 bonds in films, none of them a sulphide or selenide, our second DFT code agreed in r²SCAN+rVV10 to about 0.01 eV (1 to 2%). So did a 2×2×2 mesh, but for In₂O₃ and silicon's Si–Si, where it was 0.05 to 0.08 eV higher (3 to 13%). The search can miss the molecule's lowest pose near a bond, which leaves a barrier too low. The rest is by the learned potential. In a cell twice as wide, tops moved by 0.05 eV on average (3%) and products by 0.08 eV (13%), mostly down. The choice of random bonds leaves a typical value unsure by about 0.2 eV (11% of a top, and 27% of an energy of reaction), and a lowest value depends on these cells' few most strained bonds. In eight cases of silicon's compounds with no metal, a search with twice the effort moved no lowest or median top or energy of reaction by over 0.07 eV (7% of their mean size).", "definitions": "The molecule H–Y splits across one of the film's bonds M–X, to give M–Y and X–H. Here M is Se, X is Se, and Y is the molecule's other H. Energies over the free gas include the strain of making room in a cell of fixed volume, which a surface would spare, and which can outweigh the bonds' own energies in a dense film or for a large molecule. The molecule reacts alone, inside the film. A second molecule, a surface, a charge or a radical can lower the barrier greatly. Other reactions, as where H goes to an atom that isn't bonded to M, weren't searched, and may be easier or end lower. These products too may lie lower once they have moved further apart. The top is the path's highest saddle, and the barrier counts from the lowest minimum found before it, which is usually the intact molecule near the bond or bound to M. Its way through the film to that minimum isn't included, and may be the slower step. The potential also proposed other forms of the molecule and of the products near the path's two ends, and the ways between those and the path weren't followed. The energy of reaction is that of the products' lowest form found. Where the film relaxed lower once the gas was taken away, energies count from that. Rates are for one bond, by harmonic transition-state theory, with no tunnelling or back reaction. Only the molecule, M, X and X's own H vibrate, none more softly than 60 cm⁻¹. A prefactor goes with the barrier as given, and so holds the zero-point term. The rate at 1 bar is the rate once there times the chance that a molecule is there, in equilibrium with an ideal gas, and free energies have each gas at 1 bar. The film needn't last at these temperatures.", "search": "The cells have 32 such bonds, counting each from both ends. The potential searched 30 at random, and 2 more whose tops or products were their cell's lowest in a quicker look at the rest. At the random ones it found a saddle at 24, other bonds reacting too or instead at 4 and no path at 2. Those counts aren't DFT's.", "summary_eV": {"the lowest top over the free gas": {"r²SCAN+rVV10": 0.87, "r²SCAN": 0.96, "rev-vdW-DF2": 0.85, "PBE0-D3(BJ)": 1.12, "note": "The path's stretches weren't all joined by saddles' own descents, so it may have a further hump."}, "the barrier at the bond with the lowest top": {"r²SCAN+rVV10": 0.97, "r²SCAN": 0.99, "rev-vdW-DF2": 0.96, "PBE0-D3(BJ)": 1.26, "note": "The path's stretches weren't all joined by saddles' own descents, so it may have a further hump."}, "the lowest energy of reaction": {"r²SCAN+rVV10": -0.31, "r²SCAN": -0.23, "rev-vdW-DF2": -0.1, "PBE0-D3(BJ)": -0.41}, "a typical top over the free gas": {"r²SCAN+rVV10": 1.77, "r²SCAN": 1.86, "rev-vdW-DF2": 1.51, "PBE0-D3(BJ)": 1.93, "note": "It's over 2 bonds."}, "a typical barrier": {"r²SCAN+rVV10": 1.77, "r²SCAN": 1.78, "rev-vdW-DF2": 1.49, "PBE0-D3(BJ)": 2.0, "note": "It's over 2 bonds."}, "a typical energy of reaction": {"r²SCAN+rVV10": 0.02, "r²SCAN": 0.1, "rev-vdW-DF2": 0.17, "PBE0-D3(BJ)": -0.07, "note": "It's over 2 bonds."}}, "methods_agree_on": {"the sign of the lowest energy of reaction": true, "the sign of a typical energy of reaction": false, "the order of the bonds' tops": true, "the order of their energies of reaction": true}, "bonds": [{"cell": 1, "atoms_M_and_X": [62, 82], "chosen_for": "being typical", "no_result": "r²SCAN+rVV10 gave no result here. The search hadn't ended after 113 DFT calculations."}, {"cell": 1, "atoms_M_and_X": [66, 88], "chosen_for": "being typical", "outcome": "The path has one saddle.", "over_the_free_gas_and_the_bare_film_eV": {"before the top": {"r²SCAN+rVV10": -0.12, "r²SCAN": -0.03, "rev-vdW-DF2": -0.13, "PBE0-D3(BJ)": -0.16}, "top": {"r²SCAN+rVV10": 1.59, "r²SCAN": 1.69, "rev-vdW-DF2": 1.29, "PBE0-D3(BJ)": 1.77}, "products": {"r²SCAN+rVV10": -0.12, "r²SCAN": -0.02, "rev-vdW-DF2": 0.0, "PBE0-D3(BJ)": -0.2}}, "barrier_eV": {"r²SCAN+rVV10": 1.71, "r²SCAN": 1.73, "rev-vdW-DF2": 1.42, "PBE0-D3(BJ)": 1.94}, "r²SCAN+rVV10": {"zero-point_energies_to_add_eV": {"before the top": 0.05, "top": 0.08, "products": 0.12}, "top's_imaginary_wavenumber_with_the_rest_of_the_film_held_per_cm": 239, "bare_film": {"M's_neighbours_Å": "Se 2.35, Ge 2.40", "X's_neighbours_Å": "Se 2.35, Ge 2.40", "angles_at_X_from_M_degrees": [94], "distances_Å": {"M–X": 2.35}, "Bader_charges": {"M": -0.22, "X": -0.22}, "gap_at_Γ_eV": {"r²SCAN+rVV10": 1.29, "PBE0-D3(BJ)": 2.59}}, "before the top": {"distances_Å": {"M–X": 2.35, "M–Y": 3.23, "Y–H": 0.75, "X–H": 3.43}, "Bader_charges": {"M": -0.22, "X": -0.21, "Y": 0.01, "H": -0.03}, "Y's_neighbours_Å": "H 0.75", "gap_at_Γ_eV": {"r²SCAN+rVV10": 1.29, "PBE0-D3(BJ)": 2.6}}, "top": {"distances_Å": {"M–X": 4.33, "M–Y": 2.17, "Y–H": 0.8, "X–H": 2.13}, "Bader_charges": {"M": -0.51, "X": -0.14, "Y": 0.07, "H": -0.09}, "other_bonds_changed": {"made": {"Se(X)–Se": 1}}, "gap_at_Γ_eV": {"r²SCAN+rVV10": 0.57, "PBE0-D3(BJ)": 1.64}}, "products": {"distances_Å": {"M–X": 3.54, "M–Y": 1.48, "Y–H": 4.49, "X–H": 1.48}, "Bader_charges": {"M": -0.18, "X": -0.16, "Y": -0.03, "H": -0.02}, "Y's_neighbours_Å": "Se 1.48", "gap_at_Γ_eV": {"r²SCAN+rVV10": 1.32, "PBE0-D3(BJ)": 2.57}}, "atoms_about_M_at_the_top_Å": "Se(M) 0.00 0.00 0.00; H(Y) -0.73 -1.28 1.59; Ge -0.06 1.68 1.51; H(H) -0.89 -1.70 2.26; Ge 1.74 -0.59 3.90; Se(X) 0.65 -2.72 3.31; Se 1.44 -4.07 5.14", "rates": {"25 °C": {"log10_prefactor_per_s": 11.5, "log10_rate_once_there_per_s": -17.4, "log10_rate_at_1_bar_per_s": -20.3, "its_range_over_the_methods": [-23.5, -15.3], "free_energy_of_reaction_eV": 0.27}, "400 °C": {"log10_prefactor_per_s": 11.3, "log10_rate_once_there_per_s": -1.5, "log10_rate_at_1_bar_per_s": -5.0, "its_range_over_the_methods": [-6.4, -2.8], "free_energy_of_reaction_eV": 0.67}, "900 °C": {"log10_prefactor_per_s": 11.2, "log10_rate_once_there_per_s": 3.9, "log10_rate_at_1_bar_per_s": 0.3, "its_range_over_the_methods": [-0.5, 1.6], "free_energy_of_reaction_eV": 1.2}}}}, {"cell": 2, "atoms_M_and_X": [72, 41], "chosen_for": "a low top", "outcome": "The path has one saddle.", "over_the_free_gas_and_the_bare_film_eV": {"before the top": {"r²SCAN+rVV10": 0.14, "r²SCAN": 0.22, "rev-vdW-DF2": 0.15, "PBE0-D3(BJ)": 0.07}, "top": {"r²SCAN+rVV10": 1.37, "r²SCAN": 1.46, "rev-vdW-DF2": 1.29, "PBE0-D3(BJ)": 1.5}, "products": {"r²SCAN+rVV10": -0.02, "r²SCAN": 0.05, "rev-vdW-DF2": 0.19, "PBE0-D3(BJ)": -0.2}}, "barrier_eV": {"r²SCAN+rVV10": 1.23, "r²SCAN": 1.23, "rev-vdW-DF2": 1.14, "PBE0-D3(BJ)": 1.43}, "r²SCAN+rVV10": {"zero-point_energies_to_add_eV": {"before the top": 0.07, "top": 0.07, "products": 0.11}, "top's_imaginary_wavenumber_with_the_rest_of_the_film_held_per_cm": 319, "bare_film": {"M's_neighbours_Å": "Ge 2.40, Se 2.41", "X's_neighbours_Å": "Se 2.41, Ge 2.43", "angles_at_X_from_M_degrees": [96], "distances_Å": {"M–X": 2.41}, "Bader_charges": {"M": -0.25, "X": -0.23}, "gap_at_Γ_eV": {"r²SCAN+rVV10": 1.28, "PBE0-D3(BJ)": 2.39}}, "before the top": {"distances_Å": {"M–X": 2.41, "M–Y": 2.71, "Y–H": 0.74, "X–H": 3.17}, "Bader_charges": {"M": -0.26, "X": -0.24, "Y": -0.01, "H": -0.03}, "Y's_neighbours_Å": "H 0.74", "gap_at_Γ_eV": {"r²SCAN+rVV10": 1.28, "PBE0-D3(BJ)": 2.39}}, "top": {"distances_Å": {"M–X": 4.36, "M–Y": 1.98, "Y–H": 0.83, "X–H": 1.99}, "Bader_charges": {"M": -0.46, "X": -0.29, "Y": 0.08, "H": -0.09}, "gap_at_Γ_eV": {"r²SCAN+rVV10": 0.91, "PBE0-D3(BJ)": 1.94}}, "products": {"distances_Å": {"M–X": 3.86, "M–Y": 1.49, "Y–H": 3.19, "X–H": 1.48}, "Bader_charges": {"M": -0.22, "X": -0.19, "Y": 0.0, "H": -0.01}, "Y's_neighbours_Å": "Se 1.49", "other_bonds_changed": {"made": {"Ge–Se": 1}}, "gap_at_Γ_eV": {"r²SCAN+rVV10": 1.41, "PBE0-D3(BJ)": 2.54}}, "atoms_about_M_at_the_top_Å": "Se(M) 0.00 0.00 0.00; H(Y) -1.79 -0.15 -0.83; Ge -0.46 0.72 2.12; H(H) -2.53 -0.36 -1.14; Ge -2.62 -3.33 -0.38; Se(X) -4.11 -1.38 -0.51; Ge -6.54 -1.73 0.08", "rates": {"25 °C": {"log10_prefactor_per_s": 11.6, "log10_rate_once_there_per_s": -9.1, "log10_rate_at_1_bar_per_s": -16.6, "its_range_over_the_methods": [-18.8, -15.2], "free_energy_of_reaction_eV": 0.37}, "400 °C": {"log10_prefactor_per_s": 11.2, "log10_rate_once_there_per_s": 2.1, "log10_rate_at_1_bar_per_s": -3.5, "its_range_over_the_methods": [-4.5, -2.9], "free_energy_of_reaction_eV": 0.8}, "900 °C": {"log10_prefactor_per_s": 11.0, "log10_rate_once_there_per_s": 5.8, "log10_rate_at_1_bar_per_s": 1.0, "its_range_over_the_methods": [0.5, 1.4], "free_energy_of_reaction_eV": 1.35}}}}, {"cell": 3, "atoms_M_and_X": [59, 86], "chosen_for": "a low top", "no_result": "r²SCAN+rVV10 gave no result here. The search hadn't ended after 69 DFT calculations."}, {"cell": 3, "atoms_M_and_X": [65, 58], "chosen_for": "a low top and low products", "outcome": "The path has 2 saddles. The products' lowest form is 0.05 eV under the path's own end.", "over_the_free_gas_and_the_bare_film_eV": {"before the top": {"r²SCAN+rVV10": -0.1, "r²SCAN": -0.02, "rev-vdW-DF2": -0.11, "PBE0-D3(BJ)": -0.14}, "top": {"r²SCAN+rVV10": 0.87, "r²SCAN": 0.96, "rev-vdW-DF2": 0.85, "PBE0-D3(BJ)": 1.12}, "products": {"r²SCAN+rVV10": -0.31, "r²SCAN": -0.23, "rev-vdW-DF2": -0.1, "PBE0-D3(BJ)": -0.41}}, "barrier_eV": {"r²SCAN+rVV10": 0.97, "r²SCAN": 0.99, "rev-vdW-DF2": 0.96, "PBE0-D3(BJ)": 1.26}, "r²SCAN+rVV10": {"zero-point_energies_to_add_eV": {"before the top": 0.04, "top": 0.07, "products": 0.12}, "top's_imaginary_wavenumber_with_the_rest_of_the_film_held_per_cm": 102, "each_step's_start,_saddle_and_end_over_the_path's_start,_at_the_search's_settings,_eV": [[0.0, 0.87, 0.55], [0.55, 0.97, -0.16]], "bare_film": {"M's_neighbours_Å": "Se 2.31, Ge 2.40", "X's_neighbours_Å": "Se 2.31, Ge 2.45", "angles_at_X_from_M_degrees": [100], "distances_Å": {"M–X": 2.31}, "Bader_charges": {"M": -0.17, "X": -0.2}, "gap_at_Γ_eV": {"r²SCAN+rVV10": 1.04, "PBE0-D3(BJ)": 2.25}}, "before the top": {"distances_Å": {"M–X": 2.31, "M–Y": 4.59, "Y–H": 0.75, "X–H": 4.87}, "Bader_charges": {"M": -0.17, "X": -0.2, "Y": -0.02, "H": 0.0}, "Y's_neighbours_Å": "H 0.75", "gap_at_Γ_eV": {"r²SCAN+rVV10": 1.03, "PBE0-D3(BJ)": 2.24}}, "top": {"distances_Å": {"M–X": 4.66, "M–Y": 1.94, "Y–H": 0.88, "X–H": 1.91}, "Bader_charges": {"M": -0.31, "X": -0.44, "Y": -0.1, "H": 0.08}, "other_bonds_changed": {"made": {"Ge–Se(M)": 1}}, "gap_at_Γ_eV": {"r²SCAN+rVV10": 1.02, "PBE0-D3(BJ)": 2.21}}, "products": {"distances_Å": {"M–X": 3.8, "M–Y": 1.5, "Y–H": 3.25, "X–H": 1.47}, "Bader_charges": {"M": -0.23, "X": -0.17, "Y": 0.0, "H": -0.04}, "Y's_neighbours_Å": "Se 1.50", "gap_at_Γ_eV": {"r²SCAN+rVV10": 1.05, "PBE0-D3(BJ)": 2.27}}, "atoms_about_M_at_the_top_Å": "Se(M) 0.00 0.00 0.00; H(Y) -0.92 1.54 -0.73; Ge 1.98 1.09 -0.68; Ge 1.79 -1.62 0.95; H(H) -1.47 2.05 -1.20; Se(X) -2.70 3.04 -2.27; Ge -3.37 1.10 -3.32", "rates": {"25 °C": {"log10_prefactor_per_s": 10.4, "log10_rate_once_there_per_s": -6.0, "log10_rate_at_1_bar_per_s": -8.4, "its_range_over_the_methods": [-12.7, -8.2], "free_energy_of_reaction_eV": 0.09}, "400 °C": {"log10_prefactor_per_s": 9.9, "log10_rate_once_there_per_s": 2.6, "log10_rate_at_1_bar_per_s": -0.2, "its_range_over_the_methods": [-2.1, -0.1], "free_energy_of_reaction_eV": 0.51}, "900 °C": {"log10_prefactor_per_s": 9.6, "log10_rate_once_there_per_s": 5.5, "log10_rate_at_1_bar_per_s": 2.7, "its_range_over_the_methods": [1.6, 2.7], "free_energy_of_reaction_eV": 1.07}}}, "doubts": ["Some of these results are doubtful; see the notes after them."], "notes_on_the_results": {"doubts": ["The path's stretches weren't all joined by saddles' own descents, so it may have a further hump."]}}, {"cell": 4, "atoms_M_and_X": [71, 44], "chosen_for": "being typical", "no_result": "r²SCAN+rVV10 gave no result here. The search hadn't ended after 74 DFT calculations."}, {"cell": 5, "atoms_M_and_X": [64, 97], "chosen_for": "being typical", "outcome": "The path has one saddle. The products' lowest form is 0.10 eV under the path's own end.", "over_the_free_gas_and_the_bare_film_eV": {"before the top": {"r²SCAN+rVV10": 0.12, "r²SCAN": 0.21, "rev-vdW-DF2": 0.16, "PBE0-D3(BJ)": 0.04}, "top": {"r²SCAN+rVV10": 1.94, "r²SCAN": 2.03, "rev-vdW-DF2": 1.72, "PBE0-D3(BJ)": 2.1}, "products": {"r²SCAN+rVV10": 0.15, "r²SCAN": 0.22, "rev-vdW-DF2": 0.34, "PBE0-D3(BJ)": 0.05}}, "barrier_eV": {"r²SCAN+rVV10": 1.83, "r²SCAN": 1.83, "rev-vdW-DF2": 1.56, "PBE0-D3(BJ)": 2.06}, "r²SCAN+rVV10": {"zero-point_energies_to_add_eV": {"before the top": 0.11, "top": 0.08, "products": 0.12}, "top's_imaginary_wavenumber_with_the_rest_of_the_film_held_per_cm": 302, "bare_film": {"M's_neighbours_Å": "Se 2.34, Ge 2.39", "X's_neighbours_Å": "Se 2.34, Ge 2.43", "angles_at_X_from_M_degrees": [102], "distances_Å": {"M–X": 2.34}, "Bader_charges": {"M": -0.24, "X": -0.22}, "gap_at_Γ_eV": {"r²SCAN+rVV10": 1.01, "PBE0-D3(BJ)": 2.03}}, "before the top": {"distances_Å": {"M–X": 2.35, "M–Y": 2.77, "Y–H": 0.75, "X–H": 3.45}, "Bader_charges": {"M": -0.24, "X": -0.21, "Y": -0.02, "H": -0.02}, "Y's_neighbours_Å": "H 0.75", "gap_at_Γ_eV": {"r²SCAN+rVV10": 1.0, "PBE0-D3(BJ)": 2.03}}, "top": {"distances_Å": {"M–X": 3.8, "M–Y": 2.1, "Y–H": 0.81, "X–H": 2.13}, "Bader_charges": {"M": -0.15, "X": -0.52, "Y": -0.11, "H": 0.09}, "other_bonds_changed": {"made": {"Se(M)–Se": 1}}, "gap_at_Γ_eV": {"r²SCAN+rVV10": 0.71, "PBE0-D3(BJ)": 1.7}}, "products": {"distances_Å": {"M–X": 3.51, "M–Y": 1.48, "Y–H": 4.16, "X–H": 1.47}, "Bader_charges": {"M": -0.18, "X": -0.19, "Y": -0.04, "H": -0.04}, "Y's_neighbours_Å": "Se 1.48", "gap_at_Γ_eV": {"r²SCAN+rVV10": 0.94, "PBE0-D3(BJ)": 1.96}}, "atoms_about_M_at_the_top_Å": "Se(M) 0.00 0.00 0.00; H(Y) 1.51 -0.46 -1.38; Ge -1.04 -2.06 -0.72; H(H) 1.89 -1.14 -1.12; Se -1.73 0.50 1.70; Se(X) 2.51 -2.85 -0.03; Se 2.89 1.69 -2.52; Ge 1.69 -4.39 -1.52", "rates": {"25 °C": {"log10_prefactor_per_s": 13.0, "log10_rate_once_there_per_s": -17.9, "log10_rate_at_1_bar_per_s": -26.6, "its_range_over_the_methods": [-29.2, -22.8], "free_energy_of_reaction_eV": 0.54}, "400 °C": {"log10_prefactor_per_s": 12.6, "log10_rate_once_there_per_s": -1.1, "log10_rate_at_1_bar_per_s": -8.0, "its_range_over_the_methods": [-9.1, -6.3], "free_energy_of_reaction_eV": 0.94}, "900 °C": {"log10_prefactor_per_s": 12.4, "log10_rate_once_there_per_s": 4.6, "log10_rate_at_1_bar_per_s": -1.6, "its_range_over_the_methods": [-2.2, -0.6], "free_energy_of_reaction_eV": 1.46}}}}], "run_times": ["r²SCAN+rVV10 relaxation of the film alone, in VASP, 5 runs (102 atoms): 829 to 2,407 s each on 16 vCPUs (AMD EPYC, Intel Xeon).", "a search for the reaction's paths with the learned potential PET-MAD and D3(BJ), 5 runs (104 atoms): 663 to 1,842 s each on 8 vCPUs (Intel Xeon).", "r²SCAN+rVV10 search for the saddle and its two sides, in VASP, with the learned potential PET-MAD choosing the steps, 7 runs (104 atoms): 7,448 to 29,247 s each on 16 vCPUs (AMD EPYC, Intel Xeon).", "r²SCAN+rVV10 relaxation of the products, in VASP, with the learned potential PET-MAD choosing the steps, 7 runs (104 atoms): 562 to 1,626 s each on 16 vCPUs (AMD EPYC, Intel Xeon).", "single points in r²SCAN+rVV10, then rev-vdW-DF2, then r²SCAN, then PBE0-D3(BJ), in VASP, 17 runs (2 to 104 atoms): 162 to 8,738 s each on 16 vCPUs (AMD EPYC, Intel Xeon).", "r²SCAN+rVV10 vibrations of the reacting atoms, by finite differences, in VASP, 16 runs (102 to 104 atoms): 1,889 to 7,331 s each on 16 vCPUs (AMD EPYC, Intel Xeon).", "r²SCAN+rVV10 single points with no spin, opposed spins and as a triplet, in VASP, 8 runs (104 atoms): 1,524 to 3,143 s each on 16 vCPUs (AMD EPYC, Intel Xeon).", "r²SCAN+rVV10 relaxation of the film once the gas is taken out, in VASP, with the learned potential PET-MAD choosing the steps, 4 runs (102 atoms): 590 to 1,195 s each on 16 vCPUs (Intel Xeon).", "r²SCAN+rVV10 single points with no spin, as a triplet and with opposed spins on the triplet's largest moments, in VASP (104 atoms): 1,684 s on 16 vCPUs (AMD EPYC).", "r²SCAN+rVV10 relaxation and vibrations of the free gas, in VASP (2 atoms): 198 s on 16 vCPUs (AMD EPYC)."]}